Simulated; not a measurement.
{"subject": "A step of wet etching: the Hf–O bond of Hf(OH)₃–OY(OH)₂(H₂O), attacked in water by H₃O⁺ (hydrolysis), with 3 further water molecules", "context": "The cluster is a free molecule that stands for one site of doped or mixed HfO₂, with no lattice to hold it. A metal starts with at most four neighbours here, fewer than it has in many solids, and so may react far more easily than its film. Its levels include its uptake of water, which is taken to be fast, so they aren't like for like with a nonmetal's. It can take up only the case's own few waters, which it shares with any second metal, so it may still have too few. The etchant is met in acid baths. Clusters and etchants are crossed systematically, so this needn't be a workable etch, and one step's rate isn't a film's etch rate.", "cluster_smiles": "[OH][Y]([OH])(<-[OH2])[O:2][Hf:1]([OH])([OH])[OH]", "etchant_smiles": "[OH3+:3]", "numbered_atoms": "1 is the centre, 2 leaves it, and 3 or an atom like it attacks. Protons on N, O, S and halogens are free to move, so the names are of the starting forms.", "total_charge": 1, "method": {"search": "A learned potential (OrbMol-v2), with a correction for the solvent that we fitted to DFT, searched at random for the complexes, intermediates and saddles, with protons passing directly or by way of the other molecules. It kept only paths on which the named etchant breaks the named bond, though a water may bind the centre too, and which leave the cluster's other bonds whole. So an attack by another of the molecules, on another bond or on a capping group may be faster. It also left out structures with a further bridge to a metal, which can be much lower. Most of that search ran on a quicker network that we taught to copy the potential, which then refined the lowest. A second search tried more of the waters on each metal, and other ways of sharing them and their protons, at the minima and saddles of the likelier paths, and a third did so again at those that then seemed to decide the barrier. DFT converged those that seemed clearly lower, and ωB97M-V chose among them. B3LYP-D4 binds each of a metal's ligands about 10 kJ/mol more weakly than ωB97M-V. That, and its liking for H₃O⁺, were then allowed for in choosing those forms, the paths and the side wells. All structures are closed shells, so no path by way of radicals, or of the solid's own electrons and holes, was searched.", "structures_and_vibrations": "B3LYP-D4 in PySCF, in a C-PCM continuum of water with SMD's radii (but at least 2 Å for metals), then converged the lowest candidates, followed each saddle downhill to both its ends by relaxations in short steps, and gave the vibrations, by differences of its forces. Its basis is def2-SVP on H to F, and def2-TZVP on heavier atoms without the main groups' f functions, with diffuse functions on N, chalcogens and halogens. Every structure, vibration and energy here is from DFT or beyond. ", "energies": "Final energies are single points by PySCF, in the def2-TZVPD basis with density fitting, in SMD's continuum of water at 25 °C, with SMD18's radii for Br and I and at least 2 Å for each metal. Elements past Kr have def2's scalar-relativistic core potentials, and there is no other relativity, no spin–orbit coupling and no counterpoise correction. The second continuum is C-PCM, with 1.2 times the van der Waals radii (1.32 Å for H, and at least 2.4 Å for metals) and no surface tensions. The values in a vacuum are on the same structures. There most ions with two or more negative charges don't bind their last electrons, which only the basis holds in. CCSD(T) is a composite estimate of its basis limit in a vacuum, with ωB97M-V's solvation energy added: Hartree–Fock in quadruple zeta, MP2's correlation extrapolated from triple and quadruple zeta (both by PySCF), and Psi4's DLPNO-CCSD(T) less its local MP2 in triple zeta, with its normal cut-offs, but for a tight one on pairs and looser ones on triples. The bases are jun-cc-pV(n+d)Z for H, B to F and Al to Cl, cc-pwCVnZ for the d block, and aug-cc-pwCVnZ less its highest diffuse shell for the heavier p block, with core potentials from Cu on. The d block's outer cores and the heavier p block's d shells are correlated, and other cores are frozen. On 14 small reactions of ours, the local approximation was 0.014 eV (0.6% of their mean size) from canonical CCSD(T) on average, and at most 0.04 eV (3%), and bound every complex a little too weakly.", "charges_and_bond_orders": "Charges, Wiberg's bond orders (both in intrinsic atomic orbitals) and frontier levels are ωB97M-V's in SMD. Atoms are numbered by their lines in that point's own structure, and angles are in degrees.", "free_energies": "A free energy adds to each method's energy the zero-point and thermal terms of a rigid rotor and harmonic oscillator, with Grimme's free-rotor entropy for soft modes, at 1 mol/L. Each state is the lowest arrangement that was found for it, with no symmetry number or entropy of conformers, so values are for one bond. Changes of conformer and of hydrogen bonds, the moves of protons away from an intermediate's centre or within the reactants' and products' complexes, and a metal's uptake of water are all taken to be fast.", "barriers_and_rates": "The barrier is the largest rise in free energy along the path, from the separate reactants, their complex, or any intermediate that is reached before that rise's top. B3LYP-D4, with estimated thermal terms, judges which minima off the path are so reached. But where such a minimum seemed deep enough to raise the barrier, and its way in lay within about 30 kJ/mol of that top, ωB97M-V at 25 °C settles it for all methods. Every method's barrier is along the path that is lowest by ωB97M-V, which needn't be its own lowest. Rates are Eyring's, with no tunnelling or recrossing. The continuum is that of pure water at 25 °C at every temperature, which is a rough stand-in for a hot or concentrated bath, and its own entropy is counted in the energy. Bringing molecules together costs a gas's entropy here, so a barrier from the separate reactants probably grows too fast with temperature, by roughly 15 kJ/mol in 100 K, and these rates give no reliable activation energy."}, "known_errors": "These calculations missed their check against measurements, in every method. On 31 measured rates of molecules in water, ωB97M-V's barriers are 13 kJ/mol (17%) off on average, which is over a hundredfold in rate. It orders 49 of 53 clearly different pairs of molecules' rates rightly, but its differences are about as far off as the measured ones are large. Against 19 etch rates of Si, Ge and their compounds, each taken as one site's barrier, it's 27 kJ/mol (30%) off, and orders only 16 of 21 clear pairs rightly, so it doesn't predict selectivities. Its 22 activation energies are 30 kJ/mol (51%) too low on average. No molecule tested an oxidation, fluoride's attack on Si, or any bond of Si or Ge but Si–O, and nothing tested HfO₂, ZrO₂, a low-k film or any III–V compound but AlN. For metals, ωB97M-V's barriers are 15 kJ/mol (29%) too low on average for eight exchanges on dissolved Al and Ga. Against nine etch rates of metals' oxides they are 44 (54%) too low, and order only 8 of 14 clear pairs rightly. Water's own path also runs in such a bath, so a barrier above water's doesn't mean that this etchant slows the step. In our own tests, three new searches in place of the one, with an earlier and less thorough way of following them up, moved 102 barriers by 4 kJ/mol (6%) on average, 13 of them by over 10, and by at most 26. Converging and vibrating the structures again in a triple-zeta basis on every atom moved 21 smaller cases' barriers by 1.2 kJ/mol (1.4%) on average, and by at most 4. The forces leave out the grid's response. Adding it, on a finer grid, moved 34 structures' free energies by 0.3 kJ/mol on average (0.4% of a typical barrier), and by at most 3.", "separate_reactants": {"about": "The zero of every level is the cluster alone at 1 mol/L, and the etchant together with its waters at 1 mol/L, each in the continuum. Its metal has taken up no more water there, so the other levels include any that it then binds.", "cluster": {"centre": "Hf6", "centre's_charge": 1.82, "centre's_neighbours": [{"atoms": "Hf6–O5", "group": "O(Y), which leaves", "length_ang": 1.913, "bond_order": 1.13, "charge": -0.88, "hydrogen_bonds_accepted": 0}, {"atoms": "Hf6–O7", "group": "OH", "length_ang": 2.011, "bond_order": 0.83, "charge": -0.89, "hydrogen_bonds_accepted": 0, "angle_from_the_leaving_atom": 111}, {"atoms": "Hf6–O8", "group": "OH", "length_ang": 2.039, "bond_order": 0.72, "charge": -0.85, "hydrogen_bonds_accepted": 1, "angle_from_the_leaving_atom": 103}, {"atoms": "Hf6–O9", "group": "OH", "length_ang": 2.008, "bond_order": 0.83, "charge": -0.89, "hydrogen_bonds_accepted": 0, "angle_from_the_leaving_atom": 112}], "highest_filled_eV": -10.388, "lowest_empty_eV": 0.471}, "etchant_with_its_waters": {"molecules": "H₃O⁺ + 3 H₂O", "highest_filled_eV": -12.24, "imaginary_modes_counted_as_real_per_cm": ["30i"]}}, "mechanism": "hydrolysis, in which the metal's uptake of water isn't counted as a step of its own", "lowest_path_found": [{"point": "the reactants' complex", "molecules": "HfYH₁₆O₁₁⁺", "free_energy_at_25_C_kJ_per_mol": {"ωB97M-V": -158.8, "PBE0-D3(BJ)": -124.1, "r²SCAN-D4": -142.7, "LC-ωPBE-D3(BJ)": -149.5, "ωB97M-V in C-PCM": -199.6}, "energy_without_thermal_terms_by_ωB97M-V_kJ_per_mol": -239.0, "centre": "Hf6", "centre's_charge": 1.71, "centre's_neighbours": [{"atoms": "Hf6–O5", "group": "OH(Y), which leaves", "length_ang": 2.163, "bond_order": 0.49, "charge": -0.82, "hydrogen_bonds_accepted": 0}, {"atoms": "Hf6–O7", "group": "OH", "length_ang": 2.133, "bond_order": 0.54, "charge": -0.85, "hydrogen_bonds_accepted": 2, "angle_from_the_leaving_atom": 81}, {"atoms": "Hf6–O8", "group": "OH", "length_ang": 2.029, "bond_order": 0.81, "charge": -0.88, "hydrogen_bonds_accepted": 0, "angle_from_the_leaving_atom": 94}, {"atoms": "Hf6–O9", "group": "OH", "length_ang": 2.064, "bond_order": 0.7, "charge": -0.83, "hydrogen_bonds_accepted": 1, "angle_from_the_leaving_atom": 86}, {"atoms": "Hf6–O10", "group": "OH", "length_ang": 2.04, "bond_order": 0.79, "charge": -0.9, "hydrogen_bonds_accepted": 0, "angle_from_the_leaving_atom": 170}, {"atoms": "Hf6–O12", "group": "OH₂", "length_ang": 2.343, "bond_order": 0.3, "charge": -0.69, "hydrogen_bonds_accepted": 0, "angle_from_the_leaving_atom": 87}]}, {"point": "saddle 1", "what": "Between the two ends of its descents, Hf6–O5 breaks and H21 moves from O10 to O5.", "unstable_mode_per_cm": "94i", "that_mode_mostly_changes": ["O5–Hf6", "O5–H21"], "free_energy_at_25_C_kJ_per_mol": {"ωB97M-V": -105.6, "PBE0-D3(BJ)": -83.6, "r²SCAN-D4": -99.3, "LC-ωPBE-D3(BJ)": -101.0, "ωB97M-V in C-PCM": -151.5}, "energy_without_thermal_terms_by_ωB97M-V_kJ_per_mol": -171.9, "centre": "Hf6", "centre's_charge": 1.79, "centre's_neighbours": [{"atoms": "Hf6–O5", "group": "OH(Y), which leaves", "length_ang": 3.074, "bond_order": 0.08, "charge": -0.84, "hydrogen_bonds_accepted": 1}, {"atoms": "Hf6–O7", "group": "OH", "length_ang": 2.046, "bond_order": 0.71, "charge": -0.85, "hydrogen_bonds_accepted": 1, "angle_from_the_leaving_atom": 85}, {"atoms": "Hf6–O8", "group": "OH", "length_ang": 2.004, "bond_order": 0.85, "charge": -0.86, "hydrogen_bonds_accepted": 0, "angle_from_the_leaving_atom": 76}, {"atoms": "Hf6–O9", "group": "OH", "length_ang": 1.989, "bond_order": 0.9, "charge": -0.85, "hydrogen_bonds_accepted": 0, "angle_from_the_leaving_atom": 167}, {"atoms": "Hf6–O10", "group": "OH₂", "length_ang": 2.242, "bond_order": 0.38, "charge": -0.75, "hydrogen_bonds_accepted": 0, "angle_from_the_leaving_atom": 52}, {"atoms": "Hf6–O12", "group": "OH", "length_ang": 2.089, "bond_order": 0.62, "charge": -0.86, "hydrogen_bonds_accepted": 1, "angle_from_the_leaving_atom": 84}], "other_changing_bonds": [{"atoms": "O5–H21", "length_ang": 1.437, "bond_order": 0.24}, {"atoms": "O10–H21", "length_ang": 1.061, "bond_order": 0.59}], "other_imaginary_modes_counted_as_real_per_cm": ["52i"]}, {"point": "the products' complex", "molecules": "YH₁₁O₆²⁺ + HfH₅O₅⁻", "free_energy_at_25_C_kJ_per_mol": {"ωB97M-V": -129.3, "PBE0-D3(BJ)": -107.6, "r²SCAN-D4": -119.2, "LC-ωPBE-D3(BJ)": -125.8, "ωB97M-V in C-PCM": -168.9}, "energy_without_thermal_terms_by_ωB97M-V_kJ_per_mol": -191.4, "centre": "Hf6", "centre's_charge": 1.78, "centre's_neighbours": [{"atoms": "Hf6–O5", "group": "OH₂(Y), which leaves", "length_ang": 3.823, "bond_order": 0, "charge": -0.71, "hydrogen_bonds_accepted": 0}, {"atoms": "Hf6–O7", "group": "OH", "length_ang": 2.072, "bond_order": 0.67, "charge": -0.86, "hydrogen_bonds_accepted": 1}, {"atoms": "Hf6–O8", "group": "OH", "length_ang": 2.024, "bond_order": 0.81, "charge": -0.89, "hydrogen_bonds_accepted": 0}, {"atoms": "Hf6–O9", "group": "OH", "length_ang": 2.02, "bond_order": 0.82, "charge": -0.88, "hydrogen_bonds_accepted": 0}, {"atoms": "Hf6–O10", "group": "OH", "length_ang": 2.062, "bond_order": 0.67, "charge": -0.87, "hydrogen_bonds_accepted": 1}, {"atoms": "Hf6–O12", "group": "OH", "length_ang": 2.113, "bond_order": 0.58, "charge": -0.87, "hydrogen_bonds_accepted": 1}], "imaginary_modes_counted_as_real_per_cm": ["108i"]}], "barrier": {"at_25_C_kJ_per_mol": {"ωB97M-V": 53.1, "PBE0-D3(BJ)": 40.5, "r²SCAN-D4": 43.3, "LC-ωPBE-D3(BJ)": 48.5, "ωB97M-V in C-PCM": 48.1}, "range_over_the_methods_kJ_per_mol": 12.6, "that_range_as_percent_of_ωB97M-V's_barrier": 24, "by_ωB97M-V_it_runs": "from the reactants' complex to saddle 1", "its_parts_by_ωB97M-V_kJ_per_mol": {"energy_in_a_vacuum": 67.2, "the_continuum": -0.1, "zero_point_energy": -11.5, "thermal_enthalpy": 0.6, "minus_T_times_entropy": -3.0}, "the_same_rise_by_the_structures'_B3LYP-D4_kJ_per_mol": 35.7}, "rates": [{"celsius": 25, "barrier_by_ωB97M-V_kJ_per_mol": 53.1, "log10_of_the_rate_per_second_with_1_mol_per_L_of_etchant": {"ωB97M-V": 3.5, "PBE0-D3(BJ)": 5.7, "r²SCAN-D4": 5.2, "LC-ωPBE-D3(BJ)": 4.3, "ωB97M-V in C-PCM": 4.4}}, {"celsius": 80, "barrier_by_ωB97M-V_kJ_per_mol": 53.1, "log10_of_the_rate_per_second_with_1_mol_per_L_of_etchant": {"ωB97M-V": 5.0, "PBE0-D3(BJ)": 6.9, "r²SCAN-D4": 6.5, "LC-ωPBE-D3(BJ)": 5.7, "ωB97M-V in C-PCM": 5.8}}, {"celsius": 160, "barrier_by_ωB97M-V_kJ_per_mol": 53.3, "log10_of_the_rate_per_second_with_1_mol_per_L_of_etchant": {"ωB97M-V": 6.5, "PBE0-D3(BJ)": 8.0, "r²SCAN-D4": 7.7, "LC-ωPBE-D3(BJ)": 7.1, "ωB97M-V in C-PCM": 7.1}}], "net_reaction": {"about": "That bond's reaction with the neutral reagent, between separate molecules in the continuum with no explicit water, each at 1 mol/L but for water, which is pure. Against eight measured equilibria, ωB97M-V's net reactions are 28 kJ/mol (109%) too favourable for the four in which HF replaces a borate's OH, and 6 (47%) off on average for the rest.", "smiles": "O + [OH][Y]([OH])(<-[OH2])[O][Hf]([OH])([OH])[OH] >> [OH][Hf]([OH])([OH])[OH] + [OH][Y]([OH])([OH])<-[OH2]", "free_energy_at_25_C_kJ_per_mol": {"ωB97M-V": 10.3, "PBE0-D3(BJ)": 15.0, "r²SCAN-D4": 15.1, "LC-ωPBE-D3(BJ)": 10.7, "CCSD(T)": 18.9, "ωB97M-V in C-PCM": 16.4}, "energy_without_thermal_terms_by_ωB97M-V_kJ_per_mol": 48.4}, "starts_in_the_search": 9526, "doubts": ["Some of these results are doubtful; see the notes after them."], "series": ["Hf(OH)₃ bound to a metal through O, in which what changes is the group that leaves", "Hf(OH)₃–OY(OH)₂(H₂O) with each etchant"], "structures_ang": {"the separate cluster": ["O -1.178 2.904 -1.616", "Y -1.420 0.974 -0.730", "O -3.422 0.674 -0.019", "O -0.584 -0.833 -1.986", "O -0.055 0.653 0.905", "Hf 1.293 -0.654 1.271", "O 3.060 0.220 1.667", "O 1.362 -1.719 -0.466", "O 0.798 -1.806 2.838", "H -0.500 3.577 -1.472", "H -4.182 1.254 -0.157", "H 0.195 -1.253 -1.506", "H -0.315 -0.702 -2.908", "H 3.261 1.152 1.500", "H 1.769 -2.592 -0.559", "H -0.083 -1.849 3.236"], "the reactants' complex": ["O -2.195 0.058 -0.381", "Y -0.725 -1.855 0.004", "O 0.093 -3.737 0.387", "O -2.694 -2.914 -0.851", "O 1.129 -0.576 0.346", "Hf 1.129 1.578 0.545", "O -0.053 1.402 -1.221", "O 2.789 1.616 1.711", "O -0.260 1.282 2.041", "O 0.885 3.602 0.476", "O -1.269 -1.112 2.174", "O 2.784 1.618 -1.114", "O -0.127 -1.075 -2.178", "H -2.628 0.430 0.402", "H 0.332 -4.654 0.554", "H -2.688 -3.836 -1.154", "H -3.334 -2.447 -1.412", "H -0.152 2.176 -1.791", "H -1.541 0.747 -0.691", "H -0.705 2.027 2.469", "H 0.203 4.069 -0.024", "H 3.722 1.656 1.466", "H 3.618 2.075 -0.919", "H -0.893 -1.602 2.921", "H -0.908 -0.164 2.235", "H 1.787 -1.007 0.912", "H 2.519 1.902 -2.003", "H -0.031 -0.087 -2.021", "H -0.786 -1.174 -2.882"], "saddle 1": ["O 0.074 2.014 -0.885", "Y -0.825 -0.017 -1.642", "O -0.268 0.030 -3.667", "O -2.777 1.352 -2.071", "O 0.857 -1.053 -0.645", "Hf 1.703 0.100 2.076", "O 1.782 1.895 1.099", "O 3.405 -0.638 1.316", "O 2.252 0.422 3.961", "O 0.939 -1.963 1.639", "O -1.983 -0.221 0.429", "O -0.352 0.355 2.350", "O -2.168 -1.969 -2.025", "H 0.729 2.009 -0.117", "H -0.173 -0.022 -4.623", "H -2.790 1.973 -2.817", "H -3.233 1.801 -1.342", "H 2.647 2.212 0.799", "H -0.494 2.790 -0.770", "H 3.171 0.355 4.257", "H 0.837 -1.768 0.601", "H 3.719 -1.326 0.718", "H 0.051 -2.152 1.981", "H -2.471 -1.030 0.643", "H -1.378 -0.023 1.223", "H 1.682 -1.230 -1.118", "H -2.352 -2.581 -1.294", "H -0.618 1.213 2.713", "H -1.965 -2.526 -2.794"], "the products' complex": ["O 0.912 2.176 -2.902", "Y 1.140 0.152 -1.669", "O 1.708 -0.848 -3.413", "O 3.392 0.585 -1.030", "O 1.198 -1.540 -0.070", "Hf -1.730 -0.709 2.243", "O -0.711 1.094 2.197", "O -3.575 -0.820 3.069", "O -0.848 -1.202 3.993", "O -0.956 -2.310 1.200", "O 0.610 1.689 0.040", "O -2.475 -0.098 0.363", "O -1.115 -0.329 -1.770", "H 0.832 2.154 -3.869", "H 1.986 -1.140 -4.286", "H 3.621 1.294 -0.408", "H 4.129 0.526 -1.659", "H -0.198 1.313 2.988", "H 0.332 2.893 -2.599", "H -0.030 -1.150 4.499", "H 0.373 -1.856 0.424", "H -4.357 -0.696 2.513", "H -0.728 -3.106 1.703", "H 0.096 1.472 0.888", "H 0.520 2.641 -0.110", "H 1.940 -1.602 0.550", "H -1.447 -1.084 -2.279", "H -2.928 0.755 0.307", "H -1.689 -0.254 -0.915"]}, "notes_on_the_results": {"doubts": ["For the products' complex: a further imaginary mode of 108i cm⁻¹ remained, though it was pushed along that mode and relaxed again."]}, "run_times": ["search by a learned potential (OrbMol-v2) plus a model of solvation (29 atoms): 521 s on 32 vCPUs (AMD EPYC).", "convergence of saddles, with the descents to their ends, by B3LYP-D4 in C-PCM water, in PySCF (29 atoms): 1,845 s on 16 vCPUs (Intel Xeon).", "relaxation of the lowest candidates by B3LYP-D4 in C-PCM water, in PySCF, 4 runs (29 atoms): 308 to 1,017 s each on 16 vCPUs (AMD EPYC, Intel Xeon).", "search by a learned potential (OrbMol-v2) plus a model of solvation, 5 runs (13 to 29 atoms): 116 to 986 s each on 16 vCPUs (AMD EPYC, Intel Xeon).", "vibrations by B3LYP-D4 in C-PCM water, in PySCF, 4 runs (29 atoms): 805 to 1,134 s each on 32 vCPUs (AMD EPYC).", "def2-TZVPD single points in PySCF, in four functionals in SMD water, and in ωB97M-V also in C-PCM and a vacuum, 4 runs (29 atoms): 811 to 1,082 s each on 8 vCPUs (AMD EPYC, Intel Xeon).", "relaxation of the lowest candidates by B3LYP-D4 in C-PCM water, in PySCF (16 atoms): 444 s on 8 vCPUs (AMD EPYC).", "vibrations by B3LYP-D4 in C-PCM water, in PySCF (16 atoms): 300 s on 16 vCPUs (AMD EPYC).", "relaxation of the lowest candidates by B3LYP-D4 in C-PCM water, in PySCF, 4 runs (3 to 13 atoms): 17 to 189 s each on 4 vCPUs (AMD EPYC).", "vibrations by B3LYP-D4 in C-PCM water, in PySCF, 4 runs (3 to 13 atoms): 7 to 194 s each on 4 vCPUs (AMD EPYC, Intel Xeon).", "search by a learned potential (OrbMol-v2) plus a model of solvation, 3 runs (3 to 10 atoms): 10 to 290 s each on 4 vCPUs (AMD EPYC).", "def2-TZVPD single points in PySCF, in four functionals in SMD water, and in ωB97M-V also in C-PCM and a vacuum, 5 runs (3 to 16 atoms): 18 to 366 s each on 4 vCPUs (AMD EPYC)."]}